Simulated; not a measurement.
{"formula": "HfZrO4", "space_group": "Cmmm", "property": "Raman spectrum", "method": {"name": "harmonic modes at Γ, from force constants, Born charges and Raman tensors by perturbation theory in r²SCAN, with Placzek's formula for a powder's areas at 532 nm and 300 K, off resonance", "program": "The DFT code, with our own scripts for the modes, their symmetries and their areas", "known_error": "In our tests on 40 insulators, half of 110 measured Raman lines were met within 1.4%, and nine in ten within 7%; the line of largest area was the one that is measured strongest in 8 of 10 crystals (whose spectra we took from memory), and no efficiency was set against a measured one."}, "notes": ["Strongest means of largest area. Widths aren't calculated, and a narrow line may stand taller.", "The values leave out spin–orbit coupling.", "The remaining notes are on the crystal's structure and ground state.", "The gap in r²SCAN is typically 20 to 30% too narrow, by our tests."], "caution": "The crystal's structure or ground state is in some doubt; see the notes after the results.", "structure": {"cell": {"a": 6.856, "b": 6.871, "c": 3.239}, "sites": [["Hf", "2a", 0, 0, 0], ["Zr", "2c", 0.5, 0, 0.5], ["O", "4g", 0.3043, 0, 0], ["O", "4j", 0, 0.1935, 0.5]], "relaxed_in": "r²SCAN", "starting_structure": "a calculated one from the Materials Project"}, "values": {"lines_allowed_by_symmetry": 6, "strongest_line_cm-1": 613, "strongest_line_percent_of_area": 46, "strongest_line_efficiency_1e-9_per_cm_per_sr": 210, "total_efficiency_1e-9_per_cm_per_sr": 460, "lines": [{"frequency_cm-1": 463, "symmetry": "B2g", "area_percent_of_strongest": 64, "kinetic_energy_and_motion": "O 100%; stretches Zr–O"}, {"frequency_cm-1": 478, "symmetry": "B3g", "area_percent_of_strongest": 48, "kinetic_energy_and_motion": "O 100%; stretches Hf–O"}, {"frequency_cm-1": 613, "symmetry": "Ag", "area_percent_of_strongest": 100, "kinetic_energy_and_motion": "O 100%; stretches Hf–O and Zr–O"}, {"frequency_cm-1": 789, "symmetry": "Ag", "area_percent_of_strongest": 5, "kinetic_energy_and_motion": "O 100%; stretches Hf–O and Zr–O"}], "other_lines_cm-1": [123, 391], "optical_modes_by_where_symmetry_allows_them": {"Raman": "2Ag + 2B1g + B2g + B3g", "infrared": "3B1u + 3B2u + 3B3u"}, "mean_electronic_permittivity": 4.52}, "ground_state": {"method": "r²SCAN", "program": "dft", "energy_above_hull_meV_per_atom": 52, "magnetic_order": "none"}, "notes_on_the_results": {"notes": ["Of the 6 lines, 4 are described in full. What is described has about 99% of the area, and takes in every line that has 3% of the strongest one's area or more.", "A separate calculation of its harmonic spectrum, by frozen waves, found no imaginary mode at its own wavevectors.", "The remaining notes are on the crystal's structure and ground state.", "Another structure of this formula, one from the Materials Project in space group I4_1md, lies 15 meV per atom below the crystal."]}, "run_times": {"this_property": ["r²SCAN DFPT Γ-point phonons, permittivity and Born charges with their ground state (6 atoms, 128 k-points, 128-point k-mesh for the field's response in a reduced basis): 91 s on 4 vCPUs (AMD EPYC).", "r²SCAN DFPT Raman tensors and χ⁽²⁾ with their ground state (6 atoms, 80 k-points, 288-point k-mesh for the field's response in a reduced basis): 1.7 min on 16 vCPUs (AMD EPYC).", "Together these used 34 vCPU-minutes."]}}